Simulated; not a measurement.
{"formula": "ErGa", "space_group": "Cmcm", "property": "relaxed structure and formation energy", "method": {"name": "r²SCAN", "program": "our DFT code", "known_error": "On compounds of trivalent lanthanides with 4f in the core in our tests, it missed measured volumes by 1.5% and five formation enthalpies by 0.1 eV per atom on average. Its competing phases and elements may have used one too. Put on one zero, their energies agreed within 0.13 meV per atom in nine of ten, but about one magnetic run in fifty ended in another state."}, "notes": ["A learned potential took the relaxation's first steps, and DFT finished it. No distortion of lower symmetry was looked for, except any that an order of spins or orbitals brings, so the crystal may be unstable against one.", "The hull is built from a list of measured and predicted phases of these elements, in the same method. Most of those were relaxed by a learned potential and then loosely by DFT, which in a few left the potential's cell as it was.", "The states at the Fermi level are averaged over about 0.1 eV.", "Er is calculated as trivalent, with its 4f electrons held in the core, so their moment and levels are left out. Its PAW file is pslibrary's, regenerated with an added f projector that was set by agreement with VASP."], "caution": "Some of these results are doubtful; see the notes after them.", "structure": {"cell": {"a": 4.267, "b": 10.689, "c": 4.019}, "sites": [["Er", "4c", 0, 0.139, 0.25], ["Ga", "4c", 0, 0.4243, 0.25]], "relaxed_in": "r²SCAN", "before_relaxation": {"source": "a calculated one from the Materials Project", "space_group": "Cmcm", "cell": {"a": 4.288, "b": 10.669, "c": 4.004}, "sites": [["Er", "4c", 0, 0.1385, 0.25], ["Ga", "4c", 0, 0.4233, 0.25]]}}, "values": {"formation_energy_eV_per_atom": -0.734, "energy_above_hull_meV_per_atom": 0, "band_gap_eV": 0.0, "states_at_fermi_level_per_eV_per_atom": 0.54, "unenhanced_sommerfeld_coefficient_mJ_per_K2_per_mol_of_atoms": 1.27, "density_g_per_cm3": 8.59, "volume_Å3_per_atom": 22.91, "magnetic_order_without_4f_moments": "ferromagnetic", "kind_of_order_is_decided_in_this_method": true, "net_moment_without_4f_moments_μB_per_formula_unit": 0.22, "dimensions_of_bonding": 3, "is_polar": false, "nearest_neighbours_Å": {"Ga–Ga": 2.58, "Er–Ga": 3.01}, "neighbours": {"Er": "7 Ga (4 at 3.01, 1 at 3.05 and 2 at 3.13 Å) and 6 Er (2 at 3.59 and 4 at 3.77 Å)", "Ga": "2 Ga at 2.58 Å (102° apart) and 7 Er (4 at 3.01, 1 at 3.05 and 2 at 3.13 Å)"}, "lowest_mixture_of_other_formulas": [{"formula": "Er3Ga4", "space_group": "Immm", "share_of_atoms": 0.583, "formation_energy_eV_per_atom": -0.725, "structure_is_from": "Alexandria"}, {"formula": "Er3Ga2", "space_group": "I4/mcm", "share_of_atoms": 0.417, "formation_energy_eV_per_atom": -0.638, "structure_is_from": "the Materials Project"}], "energy_above_that_mixture_meV_per_atom": -45}, "measured": ["The measured magnetic order is ferromagnetic, by neutron diffraction, at low temperature (quoted by Susilo et al., Journal of Physics: Conference Series, 2012). The calculation holds the 4f electrons of Er in the core, and so leaves out their moments.", "The measured Curie temperature is 30 K (quoted by Baptista de Castro et al., arXiv:2005.12000, 2020). The calculation holds the 4f electrons of Er in the core, and so leaves out their moments.", "A real order can be non-collinear, or repeat over a longer distance than any of the few arrangements that are calculated."], "notes_on_the_results": {"notes": ["Its only moments lie outside the 4f shells of Er. The real crystal's order would be set by the 4f moments, which are left out.", "The formation energy is relative to hcp Er (with weak ferromagnetic 5d moments in r²SCAN; another order or stacking of that metal may lie slightly lower) and α-Ga.", "Learned potentials relaxed some other structures of this formula and put them higher, and DFT didn't calculate them. The nearest is in space group Pm-3m, and is estimated to lie about 110 meV per atom higher.", "The relaxed crystal is itself among the listed phases, one from the Materials Project, and the Materials Project or the COD lists a sample in its space group.", "Formation energies here have false steps from one lanthanide to the next. The energy above the hull mostly cancels these steps. These calculations overstate the lanthanides' contraction. In our r²SCAN tests against measured cells, insulators' volumes were typically 2% too large with Pr or Nd and 1 to 2% too small with Dy to Tm, against 0.5% too large with Y, La or Lu.", "DFT often gives a metal weak moments, outside its 4f shells, that the real one lacks, so this one's may not be real."]}, "run_times": {"relaxation_and_ground_state": ["The learned potential PET-OMat, first guess at the structure, which DFT may not use (4 atoms): 9 s on 4 vCPUs (AMD EPYC).", "Our DFT code, r²SCAN single point, 9 runs: from 6 s (4 atoms, 120 k-points, spin-polarised) to 17 s (8 atoms, 210 k-points, spin-polarised, light settings) on 4 vCPUs (AMD EPYC), summing to 99 s.", "Our DFT code, r²SCAN single point, 2 runs (8 atoms, spin-polarised, light settings): 9 s (192 k-points) and 10 s (256 k-points) on 16 vCPUs (AMD EPYC).", "Our DFT code, r²SCAN relaxation, 3 runs (4 atoms): from 10 s (400 k-points, spin-polarised, 4 steps) to 26 s (2,304 k-points, 6 steps) on 16 vCPUs (AMD EPYC), summing to 60 s.", "Our DFT code, r²SCAN single point with band energies (4 atoms, 2,304 k-points, bands at 382 k-points, spin-polarised): 24 s on 16 vCPUs (AMD EPYC).", "Together these used 35 vCPU-minutes."]}}